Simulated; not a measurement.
{"formula": "Bi2IrO6", "space_group": "Pc", "property": "Mössbauer parameters", "of": {"nucleus": "193Ir"}, "method": {"name": "r²SCAN", "program": "dft", "known_error": "These runs use the DFT code's usual PAW data, as the ground state did."}, "notes": ["The hyperfine field rests on the calculated magnetic order, leaves out its orbital and dipolar parts, which can be as large, and isn't given as a value. It has hardly been tested at this nucleus, and may be several times off.", "Spin–orbit coupling is left out, which can move the gradients at and beside Bi and Ir. In our tests it moved some heavy elements' by next to nothing, and Bi's in Bi₂Se₃ by over half.", "The gradients are those of the magnetic state, whose order, uneven filling of the orbitals or slight distortion can give a site a gradient or an asymmetry that the structure's symmetry forbids.", "The gradient at Ir depends on how its open d shell is filled, which spin–orbit coupling, left out here, can change. In our tests on four salts of Fe with nearly degenerate d orbitals, the splittings were mostly 1.6 to 3 times too large.", "The line was fitted to shifts from −2.26 to +0.26 mm/s, so one outside that range may be further off.", "The remaining notes are on the crystal's structure and ground state.", "Without a U, r²SCAN can turn an insulating oxide or halide with moments into a metal.", "The magnetic orders were compared without spin–orbit coupling, which is strong on Ir, and can change which is lowest.", "r²SCAN can give a metal moments that are too large, or that the real one lacks, and can choose the wrong order."], "caution": "The crystal's structure or ground state is in some doubt; see the notes after the results.", "values": {"sites": {"Ir": {"isomer_shift_mm_per_s": 0.37, "quadrupole_splitting_mm_per_s": -4.78, "Vzz_1e21_V_per_m2": -30.8, "asymmetry": 0.21, "Vzz_axis": "towards a neighbouring O", "contact_hyperfine_field_T": null}}}, "structure": {"cell": {"a": 8.784, "b": 5.273, "c": 5.274, "beta": 106.89}, "sites": [["Bi", "2a", 0, 0.2373, 0], ["Bi", "2a", 0.3156, 0.2637, 0.6533], ["Ir", "2a", 0.6539, 0.2494, 0.2641], ["O", "2a", 0.1525, 0.0076, 0.8086], ["O", "2a", 0.1591, 0.4916, 0.3128], ["O", "2a", 0.4325, 0.3274, 0.143], ["O", "2a", 0.602, 0.0487, 0.5361], ["O", "2a", 0.6998, 0.4483, 0.9862], ["O", "2a", 0.8739, 0.1716, 0.3785]], "relaxed_in": "r²SCAN", "starting_structure": "a guess, made by putting other elements into another crystal's structure, and relaxing or resizing it with learned potentials"}, "ground_state": {"method": "r²SCAN", "program": "dft", "energy_above_hull_meV_per_atom": 16, "magnetic_order": "antiferromagnetic"}, "notes_on_the_results": {"notes": ["The parameters are for atoms at rest. Velocities are for the γ ray of 73 keV. The splitting has the sign of eQVzz, for the ground level's tabulated quadrupole moment Q of +751 mb (Stone, IAEA, INDC(NDS)-0833, 2021).", "At Ir the calculation gives a contact hyperfine field of size 71.2 T.", "By Löwdin's projections in the DFT code, Ir's d orbitals hold 6.60 electrons, and dxy + dx²−y² − (dxz + dyz)/2 − dz² is −0.03, with z along the axis of Vzz. These counts move charge from anions to cations, so they compare only between sites with like neighbours, and to about 0.03 electron. A positive imbalance makes Vzz more positive, but uneven p orbitals, which aren't counted, often outweigh it.", "The isomer shift is against Ir metal, from the density at the nucleus by a straight line that is fitted to the measured shifts of 7 sites. So few sites make the known error itself unsure, and five of them are complex ions, which we calculated in salts of our own choice.", "The remaining notes are on the crystal's structure and ground state.", "Learned potentials relaxed some other structures of this formula and put them higher, and DFT didn't calculate them, so one may still be lower.", "Spin–orbit coupling takes the ground state's density of states at the Fermi level from 0.07 to 0.17 per eV per atom."]}, "run_times": {"this_property": ["r²SCAN single point with electric field gradients (18 atoms, 768 k-points, spin-polarised): 2.1 min on 16 vCPUs (AMD EPYC).", "r²SCAN single point with electric field gradients on a coarser k-mesh as a check (18 atoms, 400 k-points, spin-polarised): 2.5 min on 16 vCPUs (Intel Xeon).", "r²SCAN single point (18 atoms, 400 k-points, spin-polarised): 2.0 min on 16 vCPUs (AMD EPYC).", "Together these used 1.8 vCPU-hours."]}}